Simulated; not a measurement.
{"formula": "Th2Mn2Si2C", "space_group": "C2/m", "property": "Bader charges", "method": {"name": "r²SCAN, with Bader's analysis of the density", "program": "our DFT code", "known_error": "In our tests on over 100 crystals, our DFT code's and VASP's mean charges of an element differed by 0.01 e in the median, and by about 0.3 e at most, in perchlorates, where our DFT code's match a calculation with all the electrons."}, "notes": ["A Bader charge is not an oxidation state: in a salt it's usually smaller, and in an alloy it also counts how the atoms share the space.", "Our own script averages the atoms' charges, and gives any maximum of the density on a bond between two like atoms of a non-metal or metalloid to those atoms.", "Electrons between the atoms, as in an electride, count as an atom's unless the density has a maximum there.", "The values leave out spin–orbit coupling.", "The remaining notes are on the crystal's structure and ground state.", "r²SCAN can give a metal moments that are too large, or that the real one lacks, and can choose the wrong order."], "values": {"mean_charges_e": {"Th": 1.74, "Mn": 0.41, "Si": -1.25, "C": -1.79}, "mean_basin_volumes_Å3": {"Th": 22.0, "Mn": 12.9, "Si": 21.4, "C": 13.7}}, "structure": {"cell": {"a": 11.485, "b": 4.023, "c": 7.161, "beta": 130.22}, "sites": [["Th", "4i", 0.4371, 0, 0.1673], ["Mn", "4i", 0.1992, 0, 0.3175], ["Si", "4i", 0.1495, 0, 0.6083], ["C", "2a", 0, 0, 0]], "relaxed_in": "r²SCAN", "starting_structure": "a calculated one from the Open Quantum Materials Database"}, "ground_state": {"method": "r²SCAN", "program": "our DFT code", "energy_above_hull_meV_per_atom": 0, "magnetic_order": "antiferromagnetic"}, "run_times": {"this_property": ["Our DFT code, r²SCAN single point with Bader charges (14 atoms, 384 k-points, spin-polarised): 38 s on 16 vCPUs (Intel Xeon)."]}}